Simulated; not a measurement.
{"formula": "K2Na3H5", "space_group": "C2/m", "property": "Bader charges", "method": {"name": "r²SCAN, with Bader's analysis of the density", "program": "our DFT code", "known_error": "In our tests on over 100 crystals, our DFT code's and VASP's mean charges of an element differed by 0.01 e in the median, and by about 0.3 e at most, in perchlorates, where our DFT code's match a calculation with all the electrons."}, "notes": ["A Bader charge is not an oxidation state: in a salt it's usually smaller, and in an alloy it also counts how the atoms share the space.", "Our own script averages the atoms' charges, and gives any maximum of the density on a bond between two like atoms of a non-metal or metalloid to those atoms.", "The remaining notes are on the crystal's structure and ground state.", "The gap in r²SCAN is typically 20 to 30% too narrow, by our tests."], "values": {"mean_charges_e": {"K": 0.78, "Na": 0.82, "H": -0.81}, "mean_basin_volumes_Å3": {"K": 22.7, "Na": 10.5, "H": 19.2}}, "structure": {"cell": {"a": 12.6, "b": 3.673, "c": 9.089, "beta": 124.65}, "sites": [["K", "4i", 0.1756, 0, 0.7667], ["Na", "2a", 0, 0, 0], ["Na", "4i", 0.3883, 0, 0.6263], ["H", "2d", 0, 0.5, 0.5], ["H", "4i", 0.1885, 0, 0.3161], ["H", "4i", 0.4139, 0, 0.0872]], "relaxed_in": "r²SCAN", "starting_structure": "a calculated one from the Alexandria database"}, "ground_state": {"method": "r²SCAN", "program": "our DFT code", "energy_above_hull_meV_per_atom": 19, "magnetic_order": "none"}, "run_times": {"this_property": ["Our DFT code, r²SCAN single point with Bader charges (10 atoms, 240 k-points): 7 s on 4 vCPUs (AMD EPYC)."]}}